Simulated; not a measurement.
{"formula": "SrAgZn2", "space_group": "Pmn2_1", "property": "Bader charges", "method": {"name": "r²SCAN, with Bader's analysis of the density", "program": "our DFT code", "known_error": "In our tests on over 100 crystals, our DFT code's and VASP's mean charges of an element differed by 0.01 e in the median, and by about 0.3 e at most, in perchlorates, where our DFT code's match a calculation with all the electrons."}, "notes": ["A Bader charge is not an oxidation state: in a salt it's usually smaller, and in an alloy it also counts how the atoms share the space.", "Our own script averages the atoms' charges, and gives any maximum of the density on a bond between two like atoms of a non-metal or metalloid to those atoms.", "Electrons between the atoms, as in an electride, count as an atom's unless the density has a maximum there."], "values": {"mean_charges_e": {"Sr": 1.36, "Ag": -0.72, "Zn": -0.32}, "mean_basin_volumes_Å3": {"Sr": 21.5, "Ag": 26.0, "Zn": 22.3}}, "structure": {"cell": {"a": 4.48, "b": 6.157, "c": 6.685}, "sites": [["Sr", "2a", 0, 0.1119, 0], ["Ag", "2a", 0, 0.6121, 0.2054], ["Zn", "2a", 0, 0.3174, 0.4987], ["Zn", "2a", 0, 0.6148, 0.7947]], "relaxed_in": "r²SCAN", "starting_structure": "a calculated one from the Open Quantum Materials Database"}, "ground_state": {"method": "r²SCAN", "program": "our DFT code", "energy_above_hull_meV_per_atom": 54, "magnetic_order": "none"}, "run_times": {"this_property": ["Our DFT code, r²SCAN single point with Bader charges (8 atoms, 480 k-points): 28 s on 4 vCPUs (AMD EPYC)."]}}